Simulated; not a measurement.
{"formula": "Ca2Mg(CO3)3", "space_group": "P31c", "property": "relaxed structure and formation energy", "method": {"name": "r²SCAN", "program": "dft", "known_error": "On oxides and halides in our tests, it missed measured formation enthalpies by 0.07 eV per atom and volumes by 1% on average. Its competing phases and elements may have used any of our builds. Put on one zero, their energies agreed within 0.13 meV per atom in nine of ten, but about one magnetic run in fifty ended in another state."}, "notes": ["A learned potential took the relaxation's first steps, and DFT finished it. No distortion of lower symmetry was looked for, except any that an order of spins or orbitals brings, so the crystal may be unstable against one.", "The hull is built from a list of measured and predicted phases of these elements, in the same method. Most of those were relaxed by a learned potential and then loosely by DFT, which in a few left the potential's cell as it was.", "A label such as Ca1 counts that element's sites, in the structure's order.", "The formation energy is relative to fcc Ca, hcp Mg, graphite and O₂ molecules.", "Our list of phases has no other structure of this formula, so none was compared.", "The relaxed crystal is itself among the listed phases, one from the Materials Project.", "The gap in r²SCAN is typically 20 to 30% too narrow, by our tests."], "structure": {"cell": {"a": 4.843, "c": 16.598}, "sites": [["Ca", "2a", 0, 0, 0], ["Ca", "2b", "1/3", "2/3", 0.1816], ["Mg", "2b", "1/3", "2/3", 0.8394], ["C", "2a", 0, 0, 0.2667], ["C", "2b", "1/3", "2/3", 0.4115], ["C", "2b", "1/3", "2/3", 0.5936], ["O", "6c", 0.0389, 0.2827, 0.7657], ["O", "6c", 0.0516, 0.6305, 0.4129], ["O", "6c", 0.0725, 0.6752, 0.5933]], "relaxed_in": "r²SCAN", "before_relaxation": {"source": "a calculated one from the Materials Project", "space_group": "P31c", "cell": {"a": 4.911, "c": 16.746}, "sites": [["Ca", "2a", 0, 0, 0], ["Ca", "2b", "1/3", "2/3", 0.1811], ["Mg", "2b", "1/3", "2/3", 0.8397], ["C", "2a", 0, 0, 0.2662], ["C", "2b", "1/3", "2/3", 0.4123], ["C", "2b", "1/3", "2/3", 0.5922], ["O", "6c", 0.0396, 0.2822, 0.7652], ["O", "6c", 0.0513, 0.6274, 0.4137], ["O", "6c", 0.0701, 0.6689, 0.5919]]}}, "values": {"formation_energy_eV_per_atom": -2.351, "energy_above_hull_meV_per_atom": 12, "cohesive_energy_eV_per_atom": 5.97, "band_gap_eV": 5.36, "gap_is_direct": false, "least_direct_gap_eV": 5.8, "density_g_per_cm3": 2.8, "volume_Å3_per_atom": 11.24, "magnetic_order": "none", "dimensions_of_bonding": 3, "is_polar": true, "nearest_neighbours_Å": {"C–O": 1.28, "Mg–O": 2.08, "Ca–O": 2.34}, "neighbours": {"Ca1 and Ca2": "6 O at 2.34 to 2.41 Å", "Mg": "6 O (3 at 2.08 and 3 at 2.09 Å) [MgO₆ octahedron]", "C1, C2 and C3": "3 O at 1.28 to 1.29 Å", "O1 and O2": "1 C at 1.29 Å, 1 Mg at 2.08 to 2.09 Å and 1 Ca at 2.39 to 2.41 Å", "O3": "1 C at 1.28 Å and 2 Ca at 2.34 and 2.36 Å"}, "shortest_distances_of_other_pairs_Å": {"Ca–Mg": 3.83}, "lowest_mixture_of_other_formulas": [{"formula": "CaMg(CO3)2", "space_group": "R-3", "share_of_atoms": 0.667, "formation_energy_eV_per_atom": -2.328, "structure_is_from": "the Materials Project"}, {"formula": "CaCO3", "space_group": "R-3c", "share_of_atoms": 0.333, "formation_energy_eV_per_atom": -2.433, "structure_is_from": "the Materials Project"}], "energy_above_that_mixture_meV_per_atom": 12}, "notes_on_the_results": {"notes": ["Through its 6 O, each Ca shares corners with 3 Ca (Ca–O–Ca 122°), 3 Mg and 6 C. Through its 6 O, Mg shares corners with 6 Ca and 6 C. Through their 3 O, C1 and C2 each share corners with 3 Ca and 3 Mg. Through its 3 O, C3 shares corners with 6 Ca.", "No moments survive from a start with parallel spins.", "The band gap is indirect, from H to Γ. The least direct gap lies at Γ."]}, "run_times": {"relaxation_and_ground_state": ["The learned potential PET-MAD, first guess at the structure, which DFT may not use (30 atoms): 11 s on 4 vCPUs (AMD EPYC).", "r²SCAN single point (30 atoms, 48 k-points, spin-polarised): 34 s on 4 vCPUs (AMD EPYC).", "r²SCAN single point (30 atoms, 147 k-points): 13 s on 16 vCPUs (AMD EPYC).", "r²SCAN relaxation (30 atoms, 48 k-points, 5 steps): 12 s on 16 vCPUs (AMD EPYC).", "r²SCAN single point with band energies (30 atoms, 48 k-points, bands at 31 k-points): 20 s on 16 vCPUs (AMD EPYC).", "r²SCAN single point with band energies (30 atoms, 48 k-points, bands at 10 k-points): 28 s on 4 vCPUs (AMD EPYC).", "Together these used 17 vCPU-minutes."]}}